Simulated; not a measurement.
{"formula": "Ba3RhZn2", "space_group": "Pnma", "property": "plasma frequency and Fermi velocity", "method": {"name": "r²SCAN", "program": "The DFT code and BoltzTraP2 26.3.1", "known_error": "In our tests on 28 metals, its plasma frequencies missed the measured ones by 13% in the median and were mostly too high, most of all in the magnets Fe and FeSn, at 1.7 and 2.6 times the measured."}, "notes": ["BoltzTraP2 interpolated the bands from 336 irreducible k-points. The sums over the Fermi surface are at 300 K, without spin–orbit coupling. The plasma frequency is Drude's, unscreened. All electrons are taken to have one mean free path λ, which isn't calculated. Correlations that make electrons heavier are left out."], "values": {"plasma_frequency_eV": 1.7, "rms_fermi_velocity_1e5_m_per_s": 2.21, "resistivity_times_mean_free_path_1e-16_ohm_m2": 42.1, "lowest_plasma_frequency_eV": 1.34, "highest_plasma_frequency_eV": 2.24, "resistivity_times_mean_free_path_along_best_axis_1e-16_ohm_m2": 27.4, "resistivity_times_mean_free_path_along_worst_axis_1e-16_ohm_m2": 58.6}, "structure": {"cell": {"a": 13.503, "b": 4.478, "c": 13.613}, "sites": [["Ba", "4c", 0.0679, 0.25, 0.1293], ["Ba", "4c", 0.2135, 0.25, 0.801], ["Ba", "4c", 0.3895, 0.25, 0.0572], ["Rh", "4c", 0.1314, 0.25, 0.3699], ["Zn", "4c", 0.2832, 0.25, 0.4849], ["Zn", "4c", 0.4515, 0.25, 0.8225]], "relaxed_in": "r²SCAN", "starting_structure": "a calculated one from the Alexandria database"}, "ground_state": {"method": "r²SCAN", "program": "dft", "energy_above_hull_meV_per_atom": 28, "magnetic_order": "none"}, "notes_on_the_results": {"notes": ["The plasma frequency is 2.24 eV along b, 1.38 along a and 1.34 along c, with a root mean square of 1.70. On their own k-mesh, these sums have 0.78 states per eV and atom at the Fermi level.", "The resistivity times λ is 27.4 × 10⁻¹⁶ Ω m² along b, 56.6 along c and 58.6 along a, with a harmonic mean of 42.1."]}, "run_times": {"this_property": ["r²SCAN single point with band energies, 7 runs (24 atoms, 48 k-points): from 27 s (bands at 28 k-points) to 9.0 min (bands at 320 k-points) on 16 vCPUs, summing to 20 min.", "BoltzTraP2, band interpolation and Boltzmann transport, 4 runs (24 atoms, 16 bands): from 2 s (28 irreducible k-points) to 3 s (336 irreducible k-points) on 4 vCPUs (AMD EPYC), summing to 10 s.", "Together these used 5.4 vCPU-hours."]}}